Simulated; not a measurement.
{"formula": "Cu2ZnSiTe2Se2", "space_group": "Fmm2", "property": "surface energy and band edges", "of": {"face": "(1 0 0)", "termination": "half a plane of Cu, with Se at 0.12 Å beneath it as cut"}, "method": {"name": "r²SCAN on a slab, with HSE06 for the band edges that are marked so", "program": "dft", "known_error": "In our tests on ten faces, ionisation energies were on average 0.4 eV off in HSE06 and 0.8 in r²SCAN, and up to 1.1 and 1.7 too low (MgO), and seven faces' affinities 0.3 and 0.4 eV off on average, and up to 0.9 and 1.2; the surface energy is untested."}, "notes": ["The cut leaves half of one plane on each side, and a face that ends in a whole plane can have very different values.", "The cut breaks 4.3 Cu–Se (2.41 Å), 4.3 Cu–Te (2.55 Å) and 4.3 Zn–Se (2.54 Å) bonds per nm², for the two new faces together.", "The slab is bare and stoichiometric. A learned potential (PET-OMat) chose its cut and starting positions, from which r²SCAN relaxed it, with its middle held. A reconstruction may have been missed.", "The values leave out spin–orbit coupling.", "The remaining notes are on the crystal's structure and ground state.", "r²SCAN puts Cu's and Ag's filled d levels too high, so such a compound's gap is typically 0.6 to 1.1 eV too narrow, and can close."], "caution": "Some of these results are doubtful; see the notes after them.", "structure": {"cell": {"a": 8.094, "b": 8.215, "c": 11.456}, "sites": [["Cu", "8b", 0.25, 0.25, 0], ["Zn", "4a", 0, 0, 0.2297], ["Si", "4a", 0, 0, 0.7298], ["Te", "8c", 0, 0.2421, 0.8653], ["Se", "8d", 0.2351, 0, 0.6103]], "relaxed_in": "r²SCAN", "starting_structure": "a calculated one from the Open Quantum Materials Database", "slab": {"atoms": 40, "thickness_A": 20.2, "surface_cell": {"a": 7.05, "b": 7.05, "gamma": 108.7}}}, "values": {"surface_energy_J_per_m2": 0.48, "ionisation_energy_eV": 4.96, "electron_affinity_eV": 4.61, "ionisation_energy_hse06_eV": 5.39, "electron_affinity_hse06_eV": 4.47, "gap_at_face_eV": 0.35, "tensile_surface_stress_averaged_over_directions_N_per_m": 0.1, "outer_atoms_move_out_from_slab_middle_A": {"Cu": -0.51}}, "ground_state": {"method": "r²SCAN", "program": "dft", "energy_above_hull_meV_per_atom": 48, "magnetic_order": "none"}, "notes_on_the_results": {"notes": ["Another cut of this face, which the learned potential puts about as low or lower, wasn't calculated to the end or failed a check."]}, "run_times": {"this_property": ["The learned potential PET-OMat, first guess at the structure, which DFT may not use (8 atoms): 9 s on 4 vCPUs (AMD EPYC).", "The learned potential PET-OMat, screening and relaxations of candidate slabs, 4 runs (at most 128 atoms): from 42 s (1 face) to 5.1 min (13 faces) on 16 vCPUs (AMD EPYC), summing to 8.2 min.", "r²SCAN single point, 16 runs: from 18 s (8 atoms, 1,024 k-points) to 4.1 min (64 atoms, 40 k-points, cell with vacuum) on 16 vCPUs (AMD EPYC), summing to 17 min.", "r²SCAN single point, 7 runs: from 18 s (8 atoms, 150 k-points) to 85 s (24 atoms, 16 k-points, cell with vacuum) on 4 vCPUs (AMD EPYC), summing to 4.7 min.", "r²SCAN relaxation in a fixed cell, 6 runs (cell with vacuum): from 36 s (24 atoms, 16 k-points, 5 steps) to 2.9 min (64 atoms, 12 k-points, 6 steps) on 16 vCPUs (AMD EPYC), summing to 7.8 min.", "r²SCAN single point with band energies, 3 runs (cell with vacuum): from 80 s (40 atoms, 16 k-points, bands at 20 k-points) to 3.8 min (64 atoms, 12 k-points, bands at 17 k-points) on 16 vCPUs (AMD EPYC), summing to 6.5 min.", "r²SCAN single point with band energies, 2 runs (8 atoms, bands at 1 k-point): 11 s (75 k-points) and 13 s (5×5×5 k-mesh) on 4 vCPUs (AMD EPYC).", "HSE06 single point with band energies (8 atoms, 75 k-points, bands at 2 k-points): 38 s on 16 vCPUs (AMD EPYC).", "HSE06 single point (8 atoms, 75 k-points): 49 s on 16 vCPUs (AMD EPYC).", "HSE06 single point, 3 runs (cell with vacuum): from 90 s (24 atoms, 9 k-points) to 4.2 min (48 atoms, 6 k-points) on 16 vCPUs (AMD EPYC), summing to 7.3 min.", "Together these used 13 vCPU-hours.", "These runs were for 6 cuts of its faces together."]}}